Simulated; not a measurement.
{"formula": "RuZnSb6", "space_group": "C2/m", "property": "orbital make-up of the electronic states", "method": {"name": "r²SCAN+rVV10, with Löwdin's projections of the states", "program": "our DFT code", "known_error": "In our tests on 61 crystals, our DFT code and VASP agreed within 0.05 eV on a centre and 1 point on a share nine times in ten, but another choice of orbitals often changes a share by 10 to 60% of itself, and typically moves a centre by 0.1 eV, or by 0.3 for an early metal's d and 0.7 for a metal's p."}, "notes": ["Our DFT code projects the states on free atoms' orbitals, made orthogonal by Löwdin's method, and our own script averages over energy, so counts and shares are approximate.", "A shell's centre is the mean energy of the middle 80% of its filled states, over all its element's atoms, and its marks are the means around their 10% and 90% points. Its count includes its share of the bonds, so a formally empty shell has one too.", "In our tests against measurement (in arXiv:1505.05245 and arXiv:2007.11150), r²SCAN put the d states of Zn and Cd 1.6 to 3.2 eV too high.", "Energies are from the Fermi level, and states are counted down to −12 eV, or −17 for Zn 3d, Sb 5s and Sb 5p. A shell may have gaps between its marks, so its centre is a mean and needn't be a level. Weight in a distant band can pull a mark far out, and the centre too.", "Densities of states are of both spins, and are converged to about 5%, except beside narrow peaks and in dips. Those at the Fermi level are averaged over about 0.1 eV, so beside a steep edge they take in its tail.", "The rest of the states lies in shells that aren't named, such as most elements' outer s, or in no orbital, as between the atoms. Most metals' empty p shells aren't projected on, so their neighbours' counts and shares take in part of that weight.", "These states are calculated without spin–orbit coupling, which would split Sb 5p."], "values": {"filled_shells": {"Ru 4d": {"electrons_per_atom": 7.6, "centre_eV": -2.32, "lower_mark_eV": -4.8, "upper_mark_eV": -0.9}, "Zn 3d": {"electrons_per_atom": 9.9, "centre_eV": -7.63, "lower_mark_eV": -8.0, "upper_mark_eV": -7.4}, "Sb 5s": {"electrons_per_atom": 1.7, "centre_eV": -9.38, "lower_mark_eV": -11.7, "upper_mark_eV": -4.7}, "Sb 5p": {"electrons_per_atom": 3.3, "centre_eV": -3.12, "lower_mark_eV": -7.3, "upper_mark_eV": -0.9}}, "states_at_the_fermi_level_per_eV_per_atom": 0.47, "mean_states_per_eV_per_atom_in_ranges_from_the_fermi_level": {"−1.5 to 0 eV": 0.56, "−0.3 to 0 eV": 0.39, "0 to 0.3 eV": 0.48, "0 to 1.5 eV": 0.34}, "shares_at_the_fermi_level_percent": {"Sb 5p": 69, "Ru 4d": 19, "Sb 5s": 6, "Zn 3d": 1, "the rest": 4}, "states_at_the_fermi_level_per_eV_per_atom_of_its_element": {"Ru 4d": 0.71, "Zn 3d": 0.047, "Sb 5s": 0.04, "Sb 5p": 0.43}}, "structure": {"cell": {"a": 13.354, "b": 9.365, "c": 9.475, "beta": 134.7}, "sites": [["Ru", "4e", 0.25, 0.25, 0], ["Zn", "4f", 0.25, 0.25, 0.5], ["Sb", "4i", 0.1423, 0, 0.2923], ["Sb", "4i", 0.169, 0, 0.0166], ["Sb", "8j", 0.0096, 0.3463, 0.8555], ["Sb", "8j", 0.1509, 0.156, 0.6613]], "relaxed_in": "r²SCAN+rVV10", "starting_structure": "a calculated one from the Alexandria database"}, "ground_state": {"method": "r²SCAN+rVV10", "program": "our DFT code", "energy_above_hull_meV_per_atom": 95, "magnetic_order": "none"}, "notes_on_the_results": {"notes": ["Within 1.5 eV of the Fermi level the density of states, per eV and atom and averaged over about 0.1 eV, is highest (0.94) at the lower end of that range. Within 1.5 eV of the Fermi level it is lowest (0.16) at +0.65 eV."]}, "run_times": {"this_property": ["Our DFT code, r²SCAN+rVV10 single point with density of states (16 atoms, 6×6×6 k-mesh, 10×10×10 k-mesh for the density of states): 62 s on 16 vCPUs (AMD EPYC)."]}}